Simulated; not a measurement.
{"formula": "Ca2CrNbO6", "space_group": "I4/m", "property": "orbital make-up of the electronic states", "method": {"name": "r²SCAN+U (U = 1 eV on Cr), with Löwdin's projections of the states", "program": "our DFT code", "known_error": "In our tests on eleven compounds of Cr to Ni, VASP's U, which acts on other orbitals than our DFT code's, gave the d states 1 to 9 points more of the valence edge, in one made the lowest empty state another band's, and moved the d states' centre up by up to 0.4 eV and the anion's p down by up to 0.6 in the five where those were compared, while another choice of orbitals often changes a share by 10 to 60% of itself."}, "notes": ["Our DFT code projects the states on free atoms' orbitals, made orthogonal by Löwdin's method, and our own script averages over energy, so counts and shares are approximate.", "A shell's centre is the mean energy of the middle 80% of its filled states, over all its element's atoms, and its marks are the means around their 10% and 90% points. Its count includes its share of the bonds, so a formally empty shell has one too.", "What a shell has below the lowest energy that is counted, as in the 2s bands of N, O and F, is left out, so its count can be short.", "Energies are from the valence-band top, and states are counted down to −12 eV. A shell may have gaps between its marks, so its centre is a mean and needn't be a level. Weight in a distant band can pull a mark far out, and the centre too.", "The U lowers the filled states of the shell that it acts on and raises the empty ones, so these figures depend on its size.", "The shares of the highest filled and the lowest empty state are means over any states that are degenerate with them. Those within 0.3 eV can differ, since a flatter band nearby can outweigh that state.", "The rest of the states lies in shells that aren't named, such as most elements' outer s, or in no orbital, as between the atoms. Most metals' empty p shells aren't projected on, so their neighbours' counts and shares take in part of that weight.", "The empty d shell of Ca is projected on for the shares, and not for the counts.", "The d shell of Ca is wide enough to take in part of the neighbours' states, so its weight in the filled states can be too high.", "The remaining notes are on the crystal's structure and ground state.", "In our tests on oxides, the gap in r²SCAN with a U missed measured ones by 0.5 eV on average, and was about as often too wide as too narrow.", "r²SCAN+U can choose the wrong magnetic order, or give one to a crystal that really has none."], "structure": {"cell": {"a": 5.422, "c": 7.849}, "sites": [["Ca", "4d", 0, 0.5, 0.25], ["Cr", "2a", 0, 0, 0], ["Nb", "2b", 0, 0, 0.5], ["O", "4e", 0, 0, 0.2493], ["O", "8h", 0.1882, 0.3115, 0]], "relaxed_in": "r²SCAN+U (U = 1 eV on Cr)", "starting_structure": "a calculated one from the Open Quantum Materials Database"}, "values": {"filled_shells": {"Cr 3d": {"electrons_per_atom": 4.1, "centre_eV": -2.44, "lower_mark_eV": -5.4, "upper_mark_eV": -0.3}, "Nb 4d": {"electrons_per_atom": 2.6, "centre_eV": -4.9, "lower_mark_eV": -5.9, "upper_mark_eV": -2.8}, "O 2p": {"electrons_per_atom": 5.1, "centre_eV": -3.37, "lower_mark_eV": -5.5, "upper_mark_eV": -1.6}}, "shares_within_0.3_eV_of_the_valence_band_top_percent": {"Cr 3d": 55, "O 2p": 39, "Ca 3d": 1, "Nb 4d": 1, "the rest": 3}, "shares_within_0.3_eV_of_the_conduction_band_bottom_percent": {"Nb 4d": 49, "Cr 3d": 32, "O 2p": 10, "Ca 3d": 4, "the rest": 6}, "shares_of_the_highest_filled_state_percent": {"Cr 3d": 55, "O 2p": 40, "Ca 3d": 1, "Nb 4d": 1, "the rest": 3}, "shares_of_the_lowest_empty_state_percent": {"Cr 3d": 41, "Nb 4d": 38, "O 2p": 7, "Ca 3d": 4, "the rest": 9}}, "ground_state": {"method": "r²SCAN+U", "program": "our DFT code", "energy_above_hull_meV_per_atom": 27, "magnetic_order": "antiferromagnetic"}, "notes_on_the_results": {"notes": ["The remaining notes are on the crystal's structure and ground state.", "The crystal lies 27 meV per atom above another structure of this formula, one from our own calculations in space group P2_1/c."]}, "run_times": {"this_property": ["Our DFT code, r²SCAN+U single point with density of states, 2 runs (20 atoms, 100 k-points, 700-point k-mesh for the density of states, spin-polarised): 36 to 51 s each on 16 vCPUs (AMD EPYC).", "Of these, the runs added for the analysis of the shells (methods run: r²SCAN+U) used 9.6 vCPU-minutes.", "Of these, the runs added for the analysis of the band edges (methods run: r²SCAN+U) used 14 vCPU-minutes.", "A calculation may also rest on runs that weren't added for it."]}}